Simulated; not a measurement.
{"formula": "InSnSe3", "space_group": "P-1", "property": "Seebeck coefficient against doping and temperature", "of": {"carriers": "holes"}, "method": {"name": "Boltzmann equation at a constant relaxation time, on r²SCAN's bands with spin–orbit coupling and without rVV10", "program": "The DFT code and BoltzTraP2 26.3.1", "known_error": "In our tests on six undoped semimetals at 300 K, it had the wrong sign in four, and missed the measured coefficients by 9 to 177 μV/K. In later tests with the DFT code on ScAs and WSi₂, whose bands overlap by over 1 eV, it had the right signs, and missed their small coefficients by up to 7 μV/K. Our only test on a doped crystal whose bands overlap by over 0.1 eV in r²SCAN was Cu₃SbSe₄, which is really a semiconductor, and there it missed measured coefficients by up to 340 μV/K."}, "notes": ["Each mass is that of one parabolic band with as many holes and the same conductivity or Seebeck coefficient. Those are of the holes alone, and count the undoped crystal's own among them.", "The values without an axis are for grains of all orientations side by side. In so low a symmetry the axes are the conductivity's principal ones, which are found anew at each doping and temperature.", "While one sign of carrier conducts, the coefficient depends on how the relaxation time changes with energy, and not on its length. The second set of values has scattering in proportion to the density of states, which in doped crystals missed measurements by more, nearly always falling short, and sometimes had the wrong sign. Among undoped semimetals it had the measured sign in CoSi, NbP, NbAs, TaAs and ScAs, but on r²SCAN's bands not in Fe₂VAl.", "Doping only moves the Fermi level in the static crystal's bands, which is crude at 10²¹ per cm³. Phonon drag and polarons are left out, and whether the crystal can be so doped or so heated isn't calculated."], "caution": "Some of these results are doubtful; see the notes after them.", "structure": {"cell": {"a": 6.112, "b": 6.904, "c": 7.627, "alpha": 106.95, "beta": 90.55, "gamma": 115.24}, "sites": [["In", "2i", 0.2579, 0.1628, 0.4046], ["Sn", "2i", 0.4007, 0.174, 0.9069], ["Se", "2i", 0.1736, 0.8483, 0.069], ["Se", "2i", 0.188, 0.8536, 0.5748], ["Se", "2i", 0.5093, 0.4976, 0.2616]], "relaxed_in": "r²SCAN+rVV10", "starting_structure": "a calculated one from the Alexandria database"}, "values": {"net_doping_per_cm3": [1e+18, 1e+19, 1e+20, 1e+21], "seebeck_coefficient_microvolt_per_K": {"300 K": [0, 0, 0, -2], "600 K": [1, 1, 1, -2], "900 K": [1, 1, 1, -1]}, "seebeck_coefficient_with_scattering_by_density_of_states_microvolt_per_K": {"300 K": [7, 7, 7, 11], "600 K": [9, 9, 11, 21], "900 K": [4, 5, 7, 19]}, "seebeck_coefficient_by_axis_microvolt_per_K": {"best conducting": {"300 K": [-2, -2, -2, -4], "600 K": [-3, -3, -3, -5], "900 K": [-5, -5, -6, -6]}, "second": {"300 K": [6, 6, 5, 3], "600 K": [12, 12, 11, 12], "900 K": [20, 20, 20, 24]}, "third": {"300 K": [8, 8, 8, -2], "600 K": [16, 16, 15, -2], "900 K": [22, 22, 21, 0]}}, "conductivity_over_relaxation_time_1e18_per_ohm_m_s": {"300 K": [100, 100, 100, 98], "600 K": [99, 99, 100, 98], "900 K": [98, 98, 99, 98]}, "conductivity_over_relaxation_time_by_axis_1e18_per_ohm_m_s": {"best conducting": {"300 K": [230, 230, 230, 210], "600 K": [220, 220, 220, 210], "900 K": [220, 220, 220, 210]}, "second": {"300 K": [42, 42, 42, 44], "600 K": [41, 41, 41, 44], "900 K": [40, 40, 40, 45]}, "third": {"300 K": [35, 35, 35, 37], "600 K": [34, 34, 35, 36], "900 K": [34, 34, 34, 36]}}, "undoped_seebeck_coefficient_microvolt_per_K": {"300 K": 0, "600 K": 1, "900 K": 1}, "undoped_seebeck_coefficient_with_scattering_by_density_of_states_microvolt_per_K": {"300 K": 7, "600 K": 9, "900 K": 4}, "undoped_seebeck_coefficient_by_axis_microvolt_per_K": {"best conducting": {"300 K": -2, "600 K": -3, "900 K": -5}, "second": {"300 K": 6, "600 K": 12, "900 K": 20}, "third": {"300 K": 8, "600 K": 16, "900 K": 22}}, "undoped_conductivity_over_relaxation_time_1e18_per_ohm_m_s": {"300 K": 100, "600 K": 99, "900 K": 98}, "undoped_conductivity_over_relaxation_time_by_axis_1e18_per_ohm_m_s": {"best conducting": {"300 K": 230, "600 K": 220, "900 K": 220}, "second": {"300 K": 42, "600 K": 41, "900 K": 40}, "third": {"300 K": 35, "600 K": 34, "900 K": 34}}, "undoped_carriers_of_each_sign_per_cm3": {"300 K": 8.8e+20, "600 K": 9e+20, "900 K": 9.3e+20}, "fermi_level_below_the_valence_band_top_eV": {"300 K": [0.33, 0.33, 0.34, 0.45], "600 K": [0.34, 0.34, 0.35, 0.46], "900 K": [0.34, 0.34, 0.35, 0.46]}, "conductivity_mass_in_electron_masses": {"300 K": [0.51, 0.51, 0.52, 0.6], "600 K": [0.53, 0.53, 0.54, 0.61], "900 K": [0.56, 0.56, 0.57, 0.65]}, "seebeck_mass_in_electron_masses": {"300 K": [0.88, 0.88, 0.85, 0.6], "600 K": [0.86, 0.85, 0.83, 0.62], "900 K": [0.8, 0.8, 0.78, 0.61]}, "highest_power_factor_over_relaxation_time_1e10_W_per_m_K2_s": {"300 K": 0.0022, "600 K": 0.013, "900 K": 0.014}, "doping_at_that_power_factor_per_cm3": {"300 K": 1e+17, "600 K": 1e+17, "900 K": 1e+17}, "seebeck_coefficient_at_that_power_factor_microvolt_per_K": {"300 K": 0, "600 K": 1, "900 K": 1}, "overlap_of_these_bands_eV": 1.19}, "ground_state": {"method": "r²SCAN+rVV10", "program": "dft", "energy_above_hull_meV_per_atom": 65, "magnetic_order": "none"}, "notes_on_the_results": {"notes": ["The undoped crystal's own electrons and holes change the coefficient by 10 μV/K or more up to 10²¹ per cm³ at 300 K, up to 10²¹ at 600 K and up to 10²¹ at 900 K, and the second set's often at heavier doping and lower temperature too. Those values, of which some even have their sign reversed, hang on the overlap, and on giving electrons and holes the same relaxation time. r²SCAN can close a real gap. HSE06 gives these bands no gap.", "The bands have an overlap of 1.19 eV, against an overlap of 1.20 eV without spin–orbit coupling. A narrow gap or an overlap can change much with the method, and these results with it.", "Within 0.3 eV of their top, the valence bands have maxima at the zone-boundary point k = (0, 0, 0.5) (one valley), at a point near k = (−0.5, 0.13, 0.45) (2 valleys, 0.15 eV lower) and at the zone-boundary point k = (0.5, −0.5, 0.5) (one valley, 0.17 eV lower). Here k is in the reciprocal axes of the conventional cell. Valleys with a barrier of under 15 meV between them count as one.", "BoltzTraP2 interpolated the bands from 623 k-points that symmetry leaves distinct, and misses further points in and around the overlap by about 2 meV.", "If the real crystal has a gap, even HSE06 may leave it too narrow or closed, since the structure was relaxed without one, which can move the bonds that set it.", "The undoped values hang on the overlap, and the coefficient above all on the assumption that electrons and holes have the same relaxation time.", "The highest power factor is sought among the dopings of 10¹⁷ to 10²¹ per cm³ that give the coefficient the carriers' own sign, and leave the Fermi level within 0.5 eV of the overlap. At 300, 600 and 900 K it is still rising at one of those limits. At 300, 600 and 900 K its coefficient is under 100 μV/K in size, so the carriers' own conduction of heat would leave a poor thermoelectric."]}, "run_times": {"this_property": ["r²SCAN single point (10 atoms, 48 k-points): 30 s on 4 vCPUs (AMD EPYC).", "r²SCAN single point (10 atoms, 336 k-points): 22 s on 16 vCPUs (AMD EPYC).", "r²SCAN single point with band energies (10 atoms, 192 k-points, bands at 454 k-points): 29 s on 16 vCPUs (AMD EPYC).", "r²SCAN+SOC single point with band energies, 5 runs (10 atoms, 210 k-points): from 39 s (bands at 92 k-points) to 2.1 min (bands at 149 k-points) on 16 vCPUs, summing to 5.8 min.", "BoltzTraP2, band interpolation and Boltzmann transport (10 atoms, 10 bands, 623 irreducible k-points): 8 s on 4 vCPUs (Intel Xeon).", "BoltzTraP2, band interpolation and search for valleys (10 atoms, 10 bands, 623 irreducible k-points): 5 s on 4 vCPUs (Intel Xeon).", "Together these used 1.8 vCPU-hours."]}}